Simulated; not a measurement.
{"formula": "CaTiSiO5", "space_group": "C2/c", "property": "relaxed structure and ground state", "method": {"name": "r²SCAN+D3", "program": "dft", "in_general": "The crystal is relaxed with density functional theory in a plane-wave PAW code, using r²SCAN+D3, with spin. That is r²SCAN, a meta-GGA functional, with the D3(BJ) correction for dispersion forces. DFT starts from a learned potential's guess (PET-MAD or PET-OMat) where that lies near the starting structure, and from the starting structure too where the guess goes far. A few collinear magnetic orders are tried wherever a moment survives, and the relaxation keeps the starting symmetry unless such an order lowers it. All this is at 0 K, for perfectly ordered crystals, without zero-point energy, spin–orbit coupling or a Hubbard U. D3 adds an attraction between pairs of atoms, whose strength goes by their elements and their numbers of neighbours. It is used with Becke–Johnson damping and without its three-body term. D4 has one, but its pair terms differ too, since they depend on charges and have other fitted numbers. In the binding between layers, chains or molecules, that difference outweighed the triples in about half of 38 crystals that we compared. For some elements the pairs' strength can change abruptly with the number of neighbours, which put steps of up to 75 meV per atom in the energies of their measured crystals as we scaled the cells. Such steps turned up with Cr, Mn, Fe, Co, Ni, Ge, Mo, Tc, Ru, Pd, In, Sn, W, Re, Tl and Pb, though seldom with some of them."}, "structure": {"cell": {"a": 6.538, "b": 8.678, "c": 7.006, "beta": 113.67}, "sites": [["Ca", "4e", 0, 0.3304, 0.25], ["Ti", "4a", 0, 0, 0], ["Si", "4e", 0, 0.6813, 0.25], ["O", "4e", 0, 0.0711, 0.25], ["O", "8f", 0.1029, 0.2122, 0.6174], ["O", "8f", 0.1847, 0.4348, 0.9121]], "relaxed_in": "r²SCAN+D3", "starting_structure": "a calculated one from the Materials Project", "before_relaxation": {"space_group": "C2/c", "cell": {"a": 6.637, "b": 8.791, "c": 7.118, "beta": 113.81}, "sites": [["Ca", "4e", 0, 0.3293, 0.25], ["Ti", "4a", 0, 0, 0], ["Si", "4e", 0, 0.6809, 0.25], ["O", "4e", 0, 0.0692, 0.25], ["O", "8f", 0.1004, 0.2129, 0.6161], ["O", "8f", 0.1856, 0.4358, 0.9088]]}}, "values": {"volume_Å3_per_atom": 11.38, "density_g_per_cm3": 3.58, "formation_energy_eV_per_atom": -3.36, "band_gap_eV": 3.5, "least_direct_gap_eV": 3.6, "magnetic_order": "none"}, "measured": ["Measured at 298 K, in space group P2_1/c: a = 6.562 Å, b = 8.714 Å, c = 7.068 Å and β = 113.82° (Taylor and Brown, American Mineralogist 61, 435, 1976; COD 9000509). The relaxed volume is 1.5% smaller. The relaxed crystal is more symmetric than the measured one: its cell's shape differs by strains of up to 0.4%, and its atoms are displaced by up to 0.10 Å. The measured crystal has twice as many atoms in its primitive cell."], "notes_on_the_results": {"notes": ["Relaxed CaTiSiO₅: space group C2/c, 16 atoms in the primitive cell, 11.38 Å³ per atom, 3.58 g/cm³", "Neighbours: Ca has 9 O (7 at 2.25 to 2.60 and 2 at 3.19 Å) and 1 Si at 3.04 Å [2 more O at 3.57 Å]. Ti has 6 O (2 at 1.86, 2 at 1.98 and 2 at 2.02 Å) [TiO₆ octahedron]. Si has 4 O at 1.63 Å [SiO₄ tetrahedron, angles 104 to 113°]. O1 has 2 Ti at 1.86 Å (141° apart) and 1 Ca at 2.25 Å. O2 has 1 Si at 1.63 Å, 1 Ti at 2.02 Å (Si–O–Ti 127°) and 2 Ca at 2.41 and 2.60 Å. O3 has 1 Si at 1.63 Å, 1 Ti at 1.98 Å (Si–O–Ti 141°) and 2 Ca at 2.41 and 3.19 Å. The shortest Ti–Si distance is 3.27 Å, Ca–Ti 3.36 Å, Ti–Ti 3.50 Å, Si–Si 3.90 Å and Ca–Ca 3.96 Å.", "Formation energy: −3.360 eV per atom, from fcc Ca (space group Fm-3m), ω-Ti (space group P6/mmm; r²SCAN+D3 puts this form 22 meV per atom lower than hcp Ti), Si (space group Fd-3m) and O₂ molecules.", "Magnetism: no moments survive from a start with parallel spins.", "Band gap (r²SCAN+D3): 3.50 eV, indirect, from a point near k = (0.37, 0.04, −0.24) to Γ. The least direct gap is 3.60 eV, at a point near k = (0, 0.23, 0). Here k is in the reciprocal axes of the conventional cell."]}, "run_times": {"this_calculation": ["The learned potential PET-MAD, first guess at the structure, which DFT may not use (16 atoms): 13 s on 4 vCPUs (AMD EPYC).", "r²SCAN+D3 single point (16 atoms, 48 k-points, spin-polarised): 40 s on 4 vCPUs (Intel Xeon).", "r²SCAN+D3 single point (16 atoms, 245 k-points): 6 s on 16 vCPUs (AMD EPYC).", "r²SCAN+D3 relaxation (16 atoms, 48 k-points, 6 steps): 15 s on 16 vCPUs (Intel Xeon).", "r²SCAN+D3 single point with band energies (16 atoms, 48 k-points, bands at 109 k-points): 5 s on 16 vCPUs (AMD EPYC).", "r²SCAN+D3 single point with band energies, 2 runs (16 atoms, 48 k-points): 22 s (bands at 15 k-points) and 39 s (bands at 39 k-points) on 4 vCPUs (Intel Xeon).", "s-dftd3, D3 dispersion energies at several volumes (16 atoms): 1 s on 4 vCPUs (AMD EPYC).", "Together these used 15 vCPU-minutes."]}}